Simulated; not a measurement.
{"formula": "C2H2F5N3S", "space_group": "P2_1/c", "property": "relaxed structure and formation energy", "method": {"name": "r²SCAN+rVV10", "program": "dft", "known_error": "On molecular and organic crystals with hydrogen in our tests, none with a Hubbard U, it put 14 formation energies 0.1 eV per atom below their measured enthalpies, and made volumes 5% too small, on average. Its competing phases and elements may have used any of our builds. Put on one zero, their energies agreed within 0.13 meV per atom in nine of ten, but about one magnetic run in fifty ended in another state."}, "notes": ["A learned potential took the relaxation's first steps, and DFT finished it. No distortion of lower symmetry was looked for, except any that an order of spins or orbitals brings, so the crystal may be unstable against one.", "The hull is built from a list of measured and predicted phases of these elements, in the same method. Most of those were relaxed by a learned potential and then loosely by DFT, which in a few left the potential's cell as it was.", "The cohesive energy is relative to free atoms, and not to free molecules.", "An organic compound can lie far above the hull and still keep, since its bonds change only over high barriers.", "The groups are judged by their atoms' distances, and leave out bonds to metals.", "A label such as C1 counts that element's sites, in the structure's order.", "The formation energy is relative to graphite, H₂ molecules, N₂ molecules, orthorhombic S₈ and F₂ molecules.", "Our list of phases has no other structure of this formula, so none was compared.", "In a crystal of molecules, the gap in r²SCAN+rVV10 was typically 35 to 45% narrower than by G₀W₀ in our tests."], "structure": {"cell": {"a": 10.273, "b": 6.05, "c": 9.976, "beta": 113.81}, "sites": [["C", "4e", 0.2076, 0.1263, 0.0401], ["C", "4e", 0.2114, 0.0537, 0.1721], ["H", "4e", 0.0742, 0.1171, 0.4114], ["H", "4e", 0.264, 0.0799, 0.9742], ["N", "4e", 0.0553, 0.1876, 0.6036], ["N", "4e", 0.1088, 0.2146, 0.5028], ["N", "4e", 0.1178, 0.1696, 0.2079], ["S", "4e", 0.3176, 0.6574, 0.788], ["F", "4e", 0.1839, 0.743, 0.3114], ["F", "4e", 0.2867, 0.6784, 0.1533], ["F", "4e", 0.3539, 0.5056, 0.9294], ["F", "4e", 0.4125, 0.6524, 0.3943], ["F", "4e", 0.457, 0.5725, 0.771]], "relaxed_in": "r²SCAN+rVV10", "before_relaxation": {"source": "a measured one from the Crystallography Open Database", "space_group": "P2_1/c", "cell": {"a": 10.548, "b": 6.079, "c": 10.079, "beta": 113.31}, "sites": [["C", "4e", 0.202, 0.1266, 0.0415], ["C", "4e", 0.2096, 0.0581, 0.1738], ["H", "4e", 0.079, 0.1412, 0.4242], ["H", "4e", 0.2527, 0.0745, 0.9882], ["N", "4e", 0.0564, 0.1853, 0.6077], ["N", "4e", 0.1063, 0.2161, 0.5055], ["N", "4e", 0.1197, 0.1743, 0.212], ["S", "4e", 0.3157, 0.6495, 0.788], ["F", "4e", 0.189, 0.7495, 0.3138], ["F", "4e", 0.286, 0.6889, 0.1566], ["F", "4e", 0.3503, 0.5001, 0.9257], ["F", "4e", 0.409, 0.6648, 0.3907], ["F", "4e", 0.4475, 0.5621, 0.7684]]}}, "values": {"formation_energy_eV_per_atom": -0.761, "energy_above_hull_meV_per_atom": 364, "cohesive_energy_eV_per_atom": 3.99, "band_gap_eV": 4.95, "gap_is_direct": true, "least_direct_gap_eV": 4.95, "density_g_per_cm3": 2.28, "volume_Å3_per_atom": 10.91, "magnetic_order": "none", "covalent_groups_of_non_metals_per_formula_unit": {"C2H2F5N3S": 1}, "dimensions_of_bonding": 0, "is_polar": false, "nearest_neighbours_Å": {"H–N": 1.02, "C–H": 1.07, "N–N": 1.3, "C–N": 1.34, "S–F": 1.59}, "neighbours": {"C1": "1 H at 1.07 Å, 1 N at 1.34 Å and 1 C at 1.37 Å (N–C–C 103°)", "C2": "1 N at 1.35 Å, 1 C at 1.37 Å (N–C–C 110°) and 1 S at 1.77 Å", "H1": "1 N at 1.02 Å, facing 1 N at 2.24 Å (N–H···N 121°)", "H2": "1 C at 1.07 Å", "N1": "2 N at 1.30 and 1.34 Å (107° apart)", "N2": "1 H at 1.02 Å, 1 N at 1.34 Å and 1 C at 1.34 Å (N–N–C 112°)", "N3": "1 N at 1.30 Å and 1 C at 1.35 Å (N–N–C 108°)", "S": "5 F (1 at 1.59 and 4 at 1.60 Å) and 1 C at 1.77 Å", "F1, F2, F3, F4 and F5": "1 S at 1.59 to 1.60 Å"}, "lowest_mixture_of_other_formulas": [{"formula": "CF4", "space_group": "C2/c", "share_of_atoms": 0.371, "formation_energy_eV_per_atom": -2.036, "structure_is_from": "the Materials Project"}, {"formula": "NH4(HF)3F", "space_group": "R3c", "share_of_atoms": 0.264, "formation_energy_eV_per_atom": -1.365, "structure_is_from": "the Materials Project"}, {"formula": "N2", "space_group": "P4_2/mnm", "share_of_atoms": 0.209, "formation_energy_eV_per_atom": -0.047, "structure_is_from": "the Materials Project"}, {"formula": "C", "share_of_atoms": 0.08}, {"formula": "S", "share_of_atoms": 0.077}], "energy_above_that_mixture_meV_per_atom": 364}, "measured": ["Measured at 90 K: a = 10.548 Å, b = 6.079 Å, c = 10.079 Å and β = 113.31° (Ye et al., Organic letters, 2007; COD 1505528). The relaxed volume is 4.4% smaller. In the measured cell, the relaxed fractional coordinates put every atom but H within 0.12 Å of its measured place, and every H within 0.22 Å. A measured place of H is often rough, above all where it was found with X-rays, which hardly see H and put it too near the atom that it is bonded to.", "Measured: volume 11.42 Å³/atom (90 K, diffraction)."], "notes_on_the_results": {"notes": ["The strongest bonds, judged by their lengths, form separate C₂H₂N₃SF₅ groups, and the shortest contact between those is H–N at 2.24 Å. Between atoms other than H it is F–F at 2.75 Å.", "The relaxed crystal is itself among the listed phases, and the Materials Project or the COD lists a sample in its space group.", "No moments survive from a start with parallel spins.", "The band gap is direct, at Γ."]}, "run_times": {"relaxation_and_ground_state": ["The learned potential PET-MAD, first guess at the structure, which DFT may not use (52 atoms): 24 s on 4 vCPUs (AMD EPYC).", "r²SCAN+rVV10 single point (52 atoms, 16 k-points, spin-polarised): 19 s on 16 vCPUs (AMD EPYC).", "r²SCAN+rVV10 relaxation, 2 runs (52 atoms): 39 s (72 k-points, 2 steps) and 43 s (16 k-points, 12 steps) on 16 vCPUs (Intel Xeon).", "r²SCAN+rVV10 single point with band energies, 2 runs (52 atoms, 16 k-points): 15 s (bands at 5 k-points) and 42 s (bands at 53 k-points) on 16 vCPUs (Intel Xeon).", "Together these used 44 vCPU-minutes."]}}